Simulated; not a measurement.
{"formula": "RbCeAuS3", "space_group": "Cmcm", "property": "Bader charges", "method": {"name": "r²SCAN+rVV10, with Bader's analysis of the density", "program": "our DFT code", "known_error": "In our tests on over 100 crystals, our DFT code's and VASP's mean charges of an element differed by 0.01 e in the median, and by about 0.3 e at most, in perchlorates, where our DFT code's match a calculation with all the electrons."}, "notes": ["A Bader charge is not an oxidation state: in a salt it's usually smaller, and in an alloy it also counts how the atoms share the space.", "Our own script averages the atoms' charges, and gives any maximum of the density on a bond between two like atoms of a non-metal or metalloid to those atoms.", "The values leave out spin–orbit coupling.", "The remaining notes are on the crystal's structure and ground state.", "r²SCAN leaves the 4f electron of trivalent Ce at the Fermi level, which can make an insulator a metal. A partly filled 4f shell has several states in r²SCAN, and a calculation can end in one that is up to 0.1 eV per atom above the lowest.", "With spin–orbit coupling a gap in r²SCAN+rVV10 is usually too narrow, so it needn't be nearer the real one than the gap without."], "caution": "The crystal's structure or ground state is in some doubt; see the notes after the results.", "structure": {"cell": {"a": 4.107, "b": 14.385, "c": 10.437}, "sites": [["Rb", "4c", 0, 0.2591, 0.25], ["Ce", "4a", 0, 0, 0], ["Au", "4c", 0, 0.5515, 0.25], ["S", "4c", 0, 0.9398, 0.25], ["S", "8f", 0, 0.3749, 0.542]], "relaxed_in": "r²SCAN+rVV10", "starting_structure": "a calculated one from the Alexandria database"}, "values": {"mean_charges_e": {"Rb": 0.83, "Ce": 1.93, "Au": 0.0, "S": -0.92}, "mean_basin_volumes_Å3": {"Rb": 26.8, "Ce": 18.2, "Au": 22.6, "S": 28.8}}, "ground_state": {"method": "r²SCAN+rVV10", "program": "our DFT code", "energy_above_hull_meV_per_atom": 5, "magnetic_order": "none"}, "notes_on_the_results": {"notes": ["The remaining notes are on the crystal's structure and ground state.", "At its size, the gap in r²SCAN+rVV10 is typically 20 to 40% too narrow, by our tests, and can be under half the real one.", "Its Ce comes out tetravalent, with no moment, which is doubtful in a compound without N, O, F or Cl: in our tests Ce was trivalent in all 30 such compounds that had a gap and a measured structure, though most of their formulas ask for that. So the real crystal, if it exists, may have moments on Ce, and then a narrower gap or none, whatever the method's usual error."]}, "run_times": {"this_property": ["Our DFT code, r²SCAN+rVV10 single point with Bader charges (12 atoms, 144 k-points): 1.7 min on 4 vCPUs (Intel Xeon)."]}}